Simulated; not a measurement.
{"title": "A matched pair for the selective deposition of HfO₂: Hf(NMe₂)₄, with CF₃COOH as the inhibitor, on W(110) and on Si₃N₄", "precursor": "Hf(NMe₂)₄ [tetrakis(dimethylamido)hafnium]", "inhibitor": "CF₃COOH [trifluoroacetic acid]", "co-reactant": "H₂O [water]", "series": ["Selective deposition: each precursor, after CF₃COOH [trifluoroacetic acid], on two surfaces. The first is bare W(110), and the second is amorphous Si₃N₄ with 4.3 NH₂ and 4.3 NH per nm²", "Selective deposition: Hf(NMe₂)₄ [tetrakis(dimethylamido)hafnium], after each inhibitor, on two surfaces. The first is bare W(110), and the second is amorphous Si₃N₄ with 4.3 NH₂ and 4.3 NH per nm²"], "method": "Plane-wave PAW DFT, on periodic slabs. Learned potentials quenched any glass and proposed the poses and paths, and r²SCAN+rVV10 refined the lowest, so it gives the structures, bond lengths and charges. The other functionals' energies are single points on those structures, with hybrids only where the slab has a gap. A lower pose or path may exist, and only a few sorts of first reaction were searched. On a layer those were up to three sorts at what is left of the surface, and one attack on the inhibitor.", "known_errors": "Such calculations failed our test of whether they predict a measured selectivity. A kinetic rule, which we fixed beforehand, turned their energies into a call of growth on one surface, on the other, or with no selectivity. It was right for 22 of 50 published cases (44%), where always saying “no selectivity” is right for 25. Of the 25 selective cases it got 6 and had 3 backwards, and it called 9 of the other 25 selective. Where all the functionals agreed it was right for 19 of 38. On 24 further cases it got 11, as does that same guess. This tests the slabs, the energies and that rule together, and says nothing of any one energy's accuracy. The simpler comparisons of rates that are given here weren't tested themselves, and neither they nor the methods' agreement should be read as a forecast of whether or where a film grows. Each surface is one small, ideal patch, which is taken to stay as it is. A rate is that of the most reactive site that was found, however scarce, so a face with few such sites can seem as reactive as one with many. Steps, grain boundaries, dirt, later reactions, the precursor's decomposition in the gas and the growth of nuclei are left out, so a ratio of first steps' rates isn't a film's selectivity. This method's transition states missed our check against measurements: r²SCAN+rVV10 put 18 of 19, mostly of small molecules on silicon and metals, lower against the gas than experiments do, and was off by 0.38 eV on average (76% of their mean size, or 3.7 decades in a rate at 250 °C), and rev-vdW-DF2 by 0.30 eV (59%). A second check judged r²SCAN+rVV10's mean errors by pass marks that we fixed beforehand. Its measurements are mostly of small molecules, and its desorptions mostly of weakly bound ones, near 200 K. The 55 free-energy barriers to desorption from metals were 22% off, mostly too high, which passes, but is no better than guessing one value for all (rev-vdW-DF2 was 30% off, mostly too low, and misses). Without Au and Ag r²SCAN+rVV10's error is 32%, which would miss. The 31 on bare oxides and graphite were 18% off, which passes (rev-vdW-DF2 was 29% off, and misses). The 20 prefactors of desorption were 1.5 decades off, mostly too high, which only just passes, but is no better than guessing one value for all. The 16 free-energy barriers to a first reaction on metals were 26% off, mostly too low, which misses (rev-vdW-DF2 was 26% off, mostly too low, and misses). The 14 free-energy barriers to a layer's decomposition on metals were 51% off, mostly too high, which misses, and is no better than guessing one value for all (rev-vdW-DF2 was 50% off, and misses). The worst was four times too high, in a perfect layer that left its fragments no free site, and 3 more layers gave no value. The 10 chances that a precursor reacts at a collision were 4.2 decades off, too high in 8, which misses, and is no better than guessing one value for all (rev-vdW-DF2 was 4.0 decades off, too high in 8, and misses). About half of those references are our estimates from the dose that saturates a face, whereas the calculation is for its best site. The 12 chances that H₂ or CH₄ reacts at a collision with a metal were 1.6 decades off, too high in 12, which passes (rev-vdW-DF2 was 1.0 decades off, too high in 10, and passes). The 43 full layers' densities were 27% off, which misses. On metals the outcome was right for 42 of 43 molecules that react on heating, and 18 of 27 that leave whole, which misses. Another 5 of its slowest cases hadn't ended. No rate was checked for a precursor of Mo, Ru or Hf, on a native oxide, or for any precursor on a layer. The Si₃N₄ slab isn't in its lowest form. The values here count from the slab as it was prepared, unless they say otherwise.", "definitions": "Energies are electronic ones, in eV, with no zero-point term. A binding energy, a top and a reaction energy count from the surface and the molecule apart, and are negative where they lie lower. A reaction's top is its highest saddle, or what stands in for one, and its products may lie higher still. Its barrier is that top above the whole molecule's bound state, as it's given. No barrier was searched between that state and the gas or a path's start, so the desorption barrier is taken as the binding's size. A reaction's values are those of the site where its path was followed, and its product may lie lower at another. A table of the fastest reaction's rates takes each method's own fastest at each temperature. But on a layer each reaction's way in from the gas was followed too, and gives the top where it's the harder step. A layer's loss counts from the intact layer, with any co-reactant apart. It's that of one of the better-held molecules, so a weaker one may go sooner, and the last ones later. A method that has no value for it is given r²SCAN+rVV10's in the fates. Those and the uptakes are a freshly dosed layer's, before any co-reactant. A star marks what is bound to the surface, and ·H a molecule or ligand that has taken up a hydrogen.", "rates": {"about": "Rates are by transition-state theory, from each named method's energies on r²SCAN+rVV10's structures, with a value for each temperature. The spread is the range of the methods' logarithms. rev-vdW-DF2 and optB88-vdW are close kin, so their agreement shows little. Gases are ideal, with their translation, rigid rotation, symmetry number and spin. Calculated vibrations are r²SCAN+rVV10's harmonic ones, of the whole molecule and of the surface's light atoms that it engages. A small imaginary one counts as real, and any under 50 cm⁻¹ is raised to that. Estimated vibrations come from a rule of ours, which turns a gas's rigid motions into soft vibrations and is fitted to calculated ones, so their prefactors are only typical ones. On 919 calculated states, most of them outside that fit, it misses the free energy's thermal part by 12% on average (about 13-fold in a rate at 280 °C), and by far more with bulky ligands, so it's shifted to match a like calculated state where there is one. For a bulky precursor that is bonded or reacting on an insulator's layer, that shift instead comes from fits of ours to how tightly its structure is held, made on about 4,000 calculated states. With each face left out in turn, they miss those states' thermal part by 5% on average (about threefold in a rate at 250 °C). They're less sure in the most crowded states, and at a top that is no saddle. On a conductor's layer the same fits are used, and are less sure, since they were made on insulators. They're corrected there by half of their mean miss on the clean face, for that precursor or else for others. Every site is taken to cover 0.2 nm², to match the calculated one, to ignore its neighbours and to trap each molecule that strikes it while it's empty. Desorption follows from that by detailed balance. “At once” marks a constant over kT/h, about 10¹³ s⁻¹, where this theory fails and no spread is given. A reaction's rate is how fast an unreacted site is converted for good, if that were its only reaction. A product can fall back until its by-product leaves, or until a further step uses it up, which is assumed to take a second. Only the time that a site spends unreacted is counted, so a rate can exceed that step's. A reaction with no barrier, whose product lies below the bound molecule, is taken straight from the gas, with no wait as that molecule, so its rate is an upper limit. A layer's group that leaves as a molecule counts as lost only once it's in the gas. An H atom that splits off an arriving molecule on a metal is assumed not to return. The rate includes the wait for a molecule, so it can't exceed the collisions, and methods that all reach that limit may still differ on the barrier. Tunnelling, other conformers and a weakly bound molecule's free gliding are left out, so the spread isn't the whole error. These are single steps on an ideal face, and not rates of growth.", "celsius": [150, 250, 350], "pressures_Pa": {"precursor": 10, "inhibitor": 100, "co-reactant": 100}}, "surfaces": {"W(110)": {"is": "bare W(110)", "work_function_eV": {"r²SCAN+rVV10": 4.99}}, "Si₃N₄": {"is": "amorphous Si₃N₄ with 4.3 NH₂ and 4.3 NH per nm²", "note": "This is one patch of 1.2 nm² of one glass, whose sites differ from each other and from other patches'. Its top has tetrahedra that share an edge, which may be unusually reactive.", "slab's_band_edges_from_the_vacuum_eV": {"r²SCAN+rVV10": {"highest_filled": -4.53, "lowest_empty": -0.76}, "HSE06-D3(BJ)": {"highest_filled": -5.15, "lowest_empty": -0.75}}}}, "precursor_on_the_clean_surfaces": {"W(110)": {"cell": "1.13 nm², 64 atoms before the gas, 3×3 k-points and 510 eV", "whole_molecule": {"held_by": "3 bonds between its Hf and the face's W and 3 bonds between its N and the face's W", "shortest_distances_Å": {"its Hf to the face's W": 2.97, "its N to the face's W": 2.3}, "its_most_stretched_bond": "Hf–N, by 7%", "bader_charge_of_the_bound_molecule_e": -0.37, "binding_energy_eV": {"r²SCAN+rVV10": -4.02, "rev-vdW-DF2": -3.41, "optB88-vdW": -3.36, "spread": "0.66 eV (16%)"}, "vibrations": "calculated", "desorption": {"log10_prefactor_per_second_at_250_C": 23.8, "log10_rate_constant_per_second": {"r²SCAN+rVV10": [-23.7, -14.6, -8.5], "rev-vdW-DF2": [-16.6, -8.8, -3.6], "optB88-vdW": [-15.9, -8.3, -3.2], "spread": [7.8, 6.3, 5.3]}}}, "fastest_reaction_by_r²SCAN+rVV10_at_250_C": {"equation": "Hf(NMe₂)₄ → C₈H₂₃HfN₄* + H*, by C–H scission", "sort": "scission of one of its C–H bonds", "lengths_at_its_top_Å": {"C–H, parting": 1.48}, "bader_charge_of_the_gas's_atoms_at_its_end_e": -1.24, "reaction_energy_eV": {"r²SCAN+rVV10": -4.89, "rev-vdW-DF2": -4.13, "optB88-vdW": -3.96, "spread": "0.93 eV (19%)"}, "vibrations": "calculated", "log10_prefactor_per_second_at_250_C": 13.2}, "other_reactions": [{"equation": "Hf(NMe₂)₄ → Hf(NMe₂)₃* + NMe₂*", "doubts": ["Some of these results are doubtful; see the notes after them."], "r²SCAN+rVV10": {"reaction_energy_eV": -4.24}, "notes_on_the_results": {"doubts": ["At 250 °C its product mostly falls back.", "One of its bonds parts where no saddle was located, so its saddle is that of another stage."]}}]}, "Si₃N₄": {"cell": "1.16 nm², 105 atoms before the gas, 1×1 k-points and 510 eV", "doubts": ["Some of these results are doubtful; see the notes after them."], "whole_molecule": {"held_by": "1 bond between its N and the face's Si and 2 bonds between its Hf and the face's N", "shortest_distances_Å": {"its N to the face's Si": 1.94, "its Hf to the face's N": 2.43}, "its_most_stretched_bond": "Hf–N, by 20%", "bader_charge_of_the_bound_molecule_e": -0.08, "binding_energy_eV": {"r²SCAN+rVV10": -1.25, "rev-vdW-DF2": -0.98, "optB88-vdW": -1.29, "HSE06-D3(BJ)": -1.34, "ωB97M-V": -1.46, "spread": "0.48 eV (38%)"}, "vibrations": "calculated", "desorption": {"log10_prefactor_per_second_at_250_C": 23.6, "log10_rate_constant_per_second": {"r²SCAN+rVV10": [10.5, 13.0, "at once"], "rev-vdW-DF2": ["at once", "at once", "at once"], "optB88-vdW": [9.9, 12.6, "at once"], "HSE06-D3(BJ)": [9.3, 12.1, "at once"], "ωB97M-V": [7.9, 10.9, 13.0]}}}, "fastest_reaction_by_r²SCAN+rVV10_at_250_C": {"equation": "N–H* + Hf(NMe₂)₄ → N–Hf(NMe₂)₃* + HNMe₂", "doubts": ["Some of these results are doubtful; see the notes after them."], "sort": "exchange of its NMe₂ with the face's N–H", "lengths_at_its_top_Å": {"N–H, parting": 1.32, "H–N, forming": 1.27, "Hf–N, forming": 2.56}, "reaction_energy_with_the_by_product_in_the_gas_eV": {"r²SCAN+rVV10": -0.33, "rev-vdW-DF2": -0.21, "optB88-vdW": -0.4, "HSE06-D3(BJ)": -0.52, "ωB97M-V": -0.39, "spread": "0.31 eV (94%)"}, "the_same_with_the_product_settled_to_a_lower_form_which_the_rates_do_not_use_eV": {"r²SCAN+rVV10": -1.11, "rev-vdW-DF2": -0.92, "optB88-vdW": -1.14, "HSE06-D3(BJ)": -1.28, "ωB97M-V": -1.27, "spread": "0.36 eV (32%)"}, "desorption_barrier_of_the_by_product_eV": {"r²SCAN+rVV10": 0.65, "rev-vdW-DF2": 0.51, "optB88-vdW": 0.64, "HSE06-D3(BJ)": 0.53, "ωB97M-V": 0.73, "spread": "0.22 eV (34%)"}, "vibrations": "calculated", "log10_prefactor_per_second_at_250_C": 13.1, "notes_on_the_results": {"doubts": ["A neighbouring proton served, and at the path's end its group hasn't got the reacting group's own in return.", "On its path the molecule comes near its periodic image, so the values include that contact."]}}, "other_reactions": [{"equation": "Hf(NMe₂)₄ → HfC₈H₂₄N₄*, with new covalent bonds, with further changes of bonds", "doubts": ["Some of these results are doubtful; see the notes after them."], "r²SCAN+rVV10": {"reaction_energy_eV": -2.14}, "notes_on_the_results": {"doubts": ["Bonds other than its own changed too, and the energies include that.", "Its reaction energy is that of a lower form of the product, to which no way was calculated."]}}], "notes_on_the_results": {"doubts": ["The bound molecule has a bond far longer than in the gas (Hf–N, by 20%), so it's only loosely called whole."]}}}, "inhibitor_on_the_clean_surfaces": {"W(110)": {"cell": "1.13 nm², 64 atoms before the gas, 3×3 k-points and 570 eV", "whole_molecule": {"held_by": "1 bond between its C and the face's W and 3 bonds between its O and the face's W", "shortest_distances_Å": {"its C to the face's W": 2.2, "its O to the face's W": 2.13}, "its_most_stretched_bond": "C–O, by 20%", "bader_charge_of_the_bound_molecule_e": -1.18, "binding_energy_eV": {"r²SCAN+rVV10": -2.51, "rev-vdW-DF2": -2.15, "optB88-vdW": -2.2, "spread": "0.36 eV (14%)"}, "vibrations": "calculated", "desorption": {"log10_prefactor_per_second_at_250_C": 18.7, "log10_rate_constant_per_second": {"r²SCAN+rVV10": [-10.6, -5.0, -1.2], "rev-vdW-DF2": [-6.4, -1.6, 1.7], "optB88-vdW": [-6.9, -2.0, 1.3], "spread": [4.2, 3.4, 2.9]}}}, "fastest_reaction_by_r²SCAN+rVV10_at_250_C": {"equation": "CF₃COOH → C₂OF₃* + O* + H*, in which further bonds part too", "doubts": ["Some of these results are doubtful; see the notes after them."], "sort": "scission of its O–H bond", "lengths_at_its_top_Å": {"O–H, parting": 1.25}, "bader_charge_of_the_gas's_atoms_at_its_end_e": -3.13, "vibrations": "calculated", "log10_prefactor_per_second_at_250_C": 13.3, "notes_on_the_results": {"doubts": ["Bonds other than its own changed too, and the energies include that.", "Its reaction energy is that of a lower form of the product, to which no way was calculated."]}}}, "Si₃N₄": {"cell": "1.16 nm², 105 atoms before the gas, 1×1 k-points and 570 eV", "whole_molecule": {"held_by": "1 hydrogen bond between its H and the face's N and 2 hydrogen bonds between its O and the face's H", "shortest_distances_Å": {"its H to the face's N": 1.73, "its O to the face's H": 2.28}, "its_most_stretched_bond": "O–H, by 6%", "bader_charge_of_the_bound_molecule_e": -0.11, "binding_energy_eV": {"r²SCAN+rVV10": -0.96, "rev-vdW-DF2": -0.85, "optB88-vdW": -0.99, "HSE06-D3(BJ)": -0.92, "ωB97M-V": -0.92, "spread": "0.14 eV (15%)"}, "vibrations": "calculated", "desorption": {"log10_prefactor_per_second_at_250_C": 17.4, "log10_rate_constant_per_second": {"r²SCAN+rVV10": [6.8, 8.8, 10.2], "rev-vdW-DF2": [8.0, 9.8, 11.0], "optB88-vdW": [6.4, 8.6, 10.0], "HSE06-D3(BJ)": [7.2, 9.2, 10.5], "ωB97M-V": [7.2, 9.2, 10.5], "spread": [1.6, 1.2, 1.0]}}}, "fastest_reaction_by_r²SCAN+rVV10_at_250_C": {"equation": "NH₂* + CF₃COOH → O₂CCF₃* + NH₃", "sort": "condensation of its O–H with the face's N–H group", "lengths_at_its_top_Å": {"O–H, parting": 2.55, "H–N, forming": 1.01, "Si–O, forming": 1.73}, "desorption_barrier_of_the_by_product_eV": {"r²SCAN+rVV10": 0.5, "rev-vdW-DF2": 0.47, "optB88-vdW": 0.53, "HSE06-D3(BJ)": 0.51, "ωB97M-V": 0.49, "spread": "0.06 eV (12%)"}, "vibrations": "calculated", "log10_prefactor_per_second_at_250_C": 12.6}, "other_reactions": [{"equation": "CF₃COOH → C₂O₂F₃* + H*", "notes_on_the_results": {"doubts": ["No barrier was found.", "At 250 °C its product mostly falls back."]}}, {"equation": "CF₃COOH → O₂CCF₃* + H*, opening one of the face's Si–N bonds", "notes_on_the_results": {"doubts": ["At 250 °C its product mostly falls back."]}}]}}, "inhibitor_layers": {"W(110)": {"form": "a layer of C₂OF₃ and O from CF₃COOH, held by C–W and O–W bonds (CF₃COOH → C₂OF₃* + O* + ½ H₂)", "doubts": ["Some of these results are doubtful; see the notes after them."], "molecules_in_the_cell": 5, "molecules_per_nm2": 3.4, "height_Å": 3.8, "bonds_to_the_face_of_its_largest_fragment": {"O–W": {"for_each_molecule": 2.0, "mean_Å": 2.1}, "C–W": {"for_each_molecule": 3.0, "mean_Å": 2.27}}, "share_of_the_face_hidden_from_above": 0.82, "widest_opening_from_above_Å": 2.6, "widest_opening_with_one_missing_Å": 2.7, "energy_of_adding_the_first_eV": {"r²SCAN+rVV10": -4.53, "rev-vdW-DF2": -4.06, "optB88-vdW": -4.12, "spread": "0.47 eV (10%)"}, "loss_by_heat": {"equation": "C₂F₃O* → CF₃* + CO*", "doubts": ["An acid's layer on a metal may also decompose by C–O or C–F scission, which wasn't searched, and so may go far sooner than this.", "Some of these results are doubtful; see the notes after them."], "reaction_energy_eV": {"r²SCAN+rVV10": 1.11, "rev-vdW-DF2": 1.15, "optB88-vdW": 1.1, "spread": "0.05 eV (5%)"}, "vibrations": "calculated and estimated", "log10_rate_of_crossing_its_top_per_molecule_per_second": {"r²SCAN+rVV10": [-9.1, -4.8, -1.9], "rev-vdW-DF2": [-7.9, -3.9, -1.1], "optB88-vdW": [-8.0, -4.0, -1.2], "spread": [1.2, 0.9, 0.8]}, "notes_on_the_results": {"doubts": ["By r²SCAN+rVV10 at 250 °C its product mostly falls back, so its rate of crossing is an upper limit on its decomposing by this path.", "In C₂F₃O* → CF₃* + CO* nothing was followed to the gas. Its products lie where the path ended, which may be far above their lowest places. So the molecule may decompose nearly as fast as it crosses that top."]}}, "loss_by_H₂O": {"equation": "C₂F₃O* + H₂O → C₂HF₃O + OH*", "doubts": ["Some of these results are doubtful; see the notes after them."], "note": "In r²SCAN+rVV10 its top is crossed far faster than this, and the rate is set by the escape of what leaves.", "reaction_energy_with_the_by_product_adsorbed_eV": {"r²SCAN+rVV10": -0.74, "rev-vdW-DF2": -0.54, "optB88-vdW": -0.58, "spread": "0.20 eV (27%)"}, "reaction_energy_with_the_by_product_in_the_gas_eV": {"r²SCAN+rVV10": 0.87, "rev-vdW-DF2": 0.65, "optB88-vdW": 0.63, "spread": "0.24 eV (28%)"}, "the_same_with_the_product_settled_to_a_lower_form_which_the_rates_do_not_use_eV": {"r²SCAN+rVV10": 0.79, "rev-vdW-DF2": 0.54, "optB88-vdW": 0.52, "spread": "0.27 eV (34%)"}, "vibrations": "calculated", "notes_on_the_results": {"doubts": ["The layer is crowded, in that its weakest molecule gains 0.9 eV less than a lone one in r²SCAN+rVV10. Any one molecule's loss can relieve that, so a fast loss may only thin the layer."]}}, "notes_on_the_results": {"doubts": ["A lone molecule's first product reacted further as DFT relaxed it, and the layer is of what it became. In a crowded layer that might not happen."]}}, "Si₃N₄": {"form": "a layer of C₂O₂F₃ from CF₃COOH, held by O–Si bonds, in place of some of the face's NH₂ (CF₃COOH + NH₂* → C₂O₂F₃* + NH₃)", "molecules_in_the_cell": 4, "molecules_per_nm2": 3.4, "height_Å": 3.2, "bonds_to_the_face": {"O–Si": {"for_each_molecule": 1.0, "mean_Å": 1.7}}, "hydrogen_bonds": {"the face's N–H to its O": {"for_each_molecule": 0.8, "mean_Å": 2.25}}, "share_of_the_face_hidden_from_above": 0.69, "widest_opening_from_above_Å": 2.9, "widest_opening_with_one_missing_Å": 5.1, "face's_protons_left_in_the_cell": {"N–H": 7}, "energy_of_adding_the_first_eV": {"r²SCAN+rVV10": -0.97, "rev-vdW-DF2": -0.9, "optB88-vdW": -1.02, "HSE06-D3(BJ)": -0.91, "ωB97M-V": -0.99, "spread": "0.12 eV (12%)"}, "loss_by_heat": {"equation": "C₂F₃O₂* + H* → CHF₃ + CO₂*", "doubts": ["Some of these results are doubtful; see the notes after them."], "reaction_energy_with_the_by_product_in_the_gas_eV": {"r²SCAN+rVV10": 0.17, "rev-vdW-DF2": 0.04, "optB88-vdW": 0.15, "HSE06-D3(BJ)": 0.0, "ωB97M-V": 0.18, "spread": "0.18 eV (106%)"}, "vibrations": "calculated", "log10_rate_per_molecule_per_second": {"r²SCAN+rVV10": [-20.6, -14.0, -9.6], "rev-vdW-DF2": [-18.1, -7.9], "optB88-vdW": [-11.9, -7.8], "HSE06-D3(BJ)": [-22.2, -15.3, -10.7], "ωB97M-V": [-22.7, -15.8, -11.0]}, "notes_on_the_results": {"doubts": ["The layer is crowded, in that its weakest molecule gains 0.5 eV less than a lone one in r²SCAN+rVV10. Any one molecule's loss can relieve that, so a fast loss may only thin the layer."]}}, "loss_by_H₂O": {"equation": "C₂F₃O₂* + H₂O → CF₃COOH + OH*", "doubts": ["Some of these results are doubtful; see the notes after them."], "reaction_energy_with_the_by_product_in_the_gas_eV": {"r²SCAN+rVV10": 0.01, "rev-vdW-DF2": -0.06, "optB88-vdW": 0.05, "HSE06-D3(BJ)": -0.04, "ωB97M-V": 0.06, "spread": "0.12 eV"}, "vibrations": "calculated", "notes_on_the_results": {"doubts": ["A stretch of its way has no located saddle, and a higher one may lie there.", "The layer is crowded, in that its weakest molecule gains 0.5 eV less than a lone one in r²SCAN+rVV10. Any one molecule's loss can relieve that, so a fast loss may only thin the layer."]}}}}, "precursor_on_a_full_layer": {"W(110)": {"cell": "1.48 nm², with 119 atoms in the slab and its layer, 2×2 k-points and a cutoff of 570 eV", "doubts": ["Some of these results are doubtful; see the notes after them."], "not_searched": ["No further reaction was searched, since in the learned potential the precursor reacts freely with the face itself."], "whole_molecule": {"held_by": "the charge that it has traded with the surface, with no bond or hydrogen bond, going by distances", "shortest_distances_Å": {"its H to the face's W": 2.32}, "height_of_its_Hf_above_the_undisturbed_layer's_highest_heavy_atom_Å": 1.8, "bader_charge_of_the_bound_molecule_e": 0.49, "binding_energy_eV": {"r²SCAN+rVV10": -1.31, "rev-vdW-DF2": -1.1, "optB88-vdW": -1.49, "spread": "0.39 eV (30%)"}, "vibrations": "estimated", "desorption": {"log10_prefactor_per_second_at_250_C": 19.1, "log10_rate_constant_per_second": {"r²SCAN+rVV10": [4.8, 7.5, 9.4], "rev-vdW-DF2": [7.3, 9.6, 11.1], "optB88-vdW": [2.7, 5.9, 8.0], "spread": [4.6, 3.7, 3.1]}}}, "other_reactions": [{"equation": "Hf(NMe₂)₄ → its products* (C–H parted)", "doubts": ["Some of these results are doubtful; see the notes after them."], "r²SCAN+rVV10": {"reaction_energy_eV": -1.91}, "notes_on_the_results": {"doubts": ["No barrier was found.", "At 250 °C its product mostly falls back.", "That nothing hinders its way from the gas is the learned potential's finding alone.", "Its product has a HfC₈H₂₃N₄ with no bond to the face or the layer. Whether that would stay wasn't calculated."]}}], "notes_on_the_results": {"doubts": ["The bound precursor is partly or wholly an ion, with no bond to the face or the layer. Such ions repel, so this binding holds only for about one to a cell, and doesn't show that they would fill the sites. No hybrid checked that transfer of charge, which semilocal functionals tend to overstate."]}}, "Si₃N₄": {"cell": "1.16 nm², with 121 atoms in the slab and its layer, 1×1 k-points and a cutoff of 570 eV", "not_searched": ["The clean face's reaction Hf(NMe₂)₄ → HfC₈H₂₄N₄*, with new covalent bonds, with further changes of bonds wasn't searched here."], "whole_molecule": {"held_by": "no bond or hydrogen bond, going by distances", "shortest_distances_Å": {"its Hf to an inhibitor's F": 3.19}, "height_of_its_Hf_above_the_undisturbed_layer's_highest_heavy_atom_Å": 0.5, "bader_charge_of_the_bound_molecule_e": 0.14, "binding_energy_eV": {"r²SCAN+rVV10": -0.87, "rev-vdW-DF2": -0.62, "optB88-vdW": -1.11, "HSE06-D3(BJ)": -0.59, "ωB97M-V": -0.9, "spread": "0.52 eV (60%)"}, "vibrations": "estimated", "desorption": {"log10_prefactor_per_second_at_250_C": 19.1, "log10_rate_constant_per_second": {"r²SCAN+rVV10": [10.1, 11.8, 13.0], "rev-vdW-DF2": ["at once", "at once", "at once"], "optB88-vdW": [7.2, 9.5, 11.0], "HSE06-D3(BJ)": ["at once", "at once", "at once"], "ωB97M-V": [9.8, 11.6]}}}, "fastest_reaction_by_r²SCAN+rVV10_at_250_C": {"equation": "N–H* + Hf(NMe₂)₄ → N–Hf(NMe₂)₃* + HNMe₂", "sort": "exchange of its NMe₂ with the face's N–H", "lengths_at_its_top_Å": {"N–H, parting": 1.38, "H–N, forming": 1.27, "Hf–N, forming": 3.91}, "reaction_energy_with_the_by_product_in_the_gas_eV": {"r²SCAN+rVV10": -0.5, "rev-vdW-DF2": -0.11, "optB88-vdW": -0.56, "HSE06-D3(BJ)": -0.1, "ωB97M-V": -0.57, "spread": "0.47 eV (94%)"}, "desorption_barrier_of_the_by_product_eV": "The products lie under 0.1 eV higher apart than where the path ended, which may be a strained state.", "vibrations": "calculated and estimated", "log10_prefactor_per_second_at_250_C": 9.2}, "other_reactions": [{"equation": "[C₂F₃O₂]* + Hf(NMe₂)₄ → NMe₂* + [C₂F₃O₂]Hf(NMe₂)₃, where the inhibitor's group is in square brackets", "doubts": ["Some of these results are doubtful; see the notes after them."], "r²SCAN+rVV10": {"reaction_energy_with_the_by_product_in_the_gas_eV": -0.96}, "notes_on_the_results": {"doubts": ["Its saddle wasn't followed down to the reactants and the products."]}}]}}, "precursor_on_a_layer_with_one_molecule_missing": {"W(110)": {"cell": "1.48 nm², with 112 atoms in the slab and its layer, 2×2 k-points and a cutoff of 570 eV", "doubts": ["Some of these results are doubtful; see the notes after them."], "not_searched": ["No further reaction was searched, since in the learned potential the precursor reacts freely with the face itself."], "whole_molecule": {"held_by": "the charge that it has traded with the surface, with no bond or hydrogen bond, going by distances", "shortest_distances_Å": {"its H to the face's W": 2.2}, "height_of_its_Hf_above_the_undisturbed_layer's_highest_heavy_atom_Å": 1.0, "bader_charge_of_the_bound_molecule_e": 0.45, "binding_energy_eV": {"r²SCAN+rVV10": -1.46, "rev-vdW-DF2": -1.27, "optB88-vdW": -1.67, "spread": "0.40 eV (27%)"}, "vibrations": "estimated", "desorption": {"log10_prefactor_per_second_at_250_C": 19.1, "log10_rate_constant_per_second": {"r²SCAN+rVV10": [3.1, 6.2, 8.2], "rev-vdW-DF2": [5.3, 8.0, 9.7], "optB88-vdW": [0.5, 4.1, 6.5], "spread": [4.8, 3.9, 3.2]}}}, "fastest_reaction_by_r²SCAN+rVV10_at_250_C": {"equation": "Hf(NMe₂)₄ → C₈H₂₃HfN₄* + H*, by C–H scission", "doubts": ["Some of these results are doubtful; see the notes after them."], "sort": "scission of one of its C–H bonds", "lengths_at_its_top_Å": {"C–H, parting": 1.46}, "reaction_energy_eV": {"r²SCAN+rVV10": -1.85, "rev-vdW-DF2": -1.63, "optB88-vdW": -2.0, "spread": "0.37 eV (20%)"}, "vibrations": "estimated", "log10_prefactor_per_second_at_250_C": 11.1, "notes_on_the_results": {"doubts": ["By r²SCAN+rVV10 at 250 °C its H could return within a second, so its rate holds only if that H is carried off.", "Its product has a HfC₈H₂₃N₄ with no bond to the face or the layer. Whether that would stay wasn't calculated."]}}, "notes_on_the_results": {"doubts": ["The bound precursor is partly or wholly an ion, with no bond to the face or the layer. Such ions repel, so this binding holds only for about one to a cell, and doesn't show that they would fill the sites. No hybrid checked that transfer of charge, which semilocal functionals tend to overstate."]}}, "Si₃N₄": {"cell": "1.16 nm², with 117 atoms in the slab and its layer, 1×1 k-points and a cutoff of 570 eV", "not_searched": ["The clean face's reaction Hf(NMe₂)₄ → HfC₈H₂₄N₄*, with new covalent bonds, with further changes of bonds wasn't searched here."], "whole_molecule": {"held_by": "no bond or hydrogen bond, going by distances", "shortest_distances_Å": {"its H to the face's H": 2.02}, "height_of_its_Hf_above_the_undisturbed_layer's_highest_heavy_atom_Å": 0.7, "bader_charge_of_the_bound_molecule_e": 0.05, "binding_energy_eV": {"r²SCAN+rVV10": -0.8, "rev-vdW-DF2": -0.67, "optB88-vdW": -1.05, "HSE06-D3(BJ)": -0.76, "ωB97M-V": -0.86, "spread": "0.38 eV (48%)"}, "vibrations": "estimated", "desorption": {"log10_prefactor_per_second_at_250_C": 19.1, "log10_rate_constant_per_second": {"r²SCAN+rVV10": [10.9, 12.5, "at once"], "rev-vdW-DF2": [12.5, "at once", "at once"], "optB88-vdW": [7.9, 10.0, 11.5], "HSE06-D3(BJ)": [11.4, 12.9, "at once"], "ωB97M-V": [10.2, 11.9, 13.1], "spread": [4.6, null, null]}}}, "fastest_reaction_by_r²SCAN+rVV10_at_250_C": {"equation": "N–H* + Hf(NMe₂)₄ → N–Hf(NMe₂)₃* + HNMe₂", "sort": "exchange of its NMe₂ with the face's N–H", "lengths_at_its_top_Å": {"N–H, parting": 1.2, "H–N, forming": 1.41, "Hf–N, forming": 2.81}, "reaction_energy_with_the_by_product_in_the_gas_eV": {"r²SCAN+rVV10": -0.22, "rev-vdW-DF2": 0.14, "optB88-vdW": -0.26, "HSE06-D3(BJ)": -0.15, "ωB97M-V": -0.48, "spread": "0.62 eV (282%)"}, "vibrations": "calculated and estimated", "log10_prefactor_per_second_at_250_C": 9.4}, "other_reactions": [{"equation": "[C₂F₃O₂]* + Hf(NMe₂)₄ → NMe₂* + [C₂F₃O₂]Hf(NMe₂)₃, where the inhibitor's group is in square brackets", "doubts": ["Some of these results are doubtful; see the notes after them."], "r²SCAN+rVV10": {"reaction_energy_with_the_by_product_in_the_gas_eV": -0.84}, "notes_on_the_results": {"doubts": ["Its saddle wasn't followed down to the reactants and the products."]}}]}}, "comparison": {"about": "These are calculated steps on ideal slabs, and no forecast of whether or where a film grows, even where the methods agree. A rule that we built on such steps called 22 of 50 published cases of selective deposition rightly (44%), where always saying “no selectivity” gets 25. What follows comes from the same states as the rates above. The precursor's uptake is how often an empty site gains it for at least a second. Where the bound molecule stays that long, every collision is assumed to count, less any that a calculated saddle before that state turns back. Otherwise it's the collisions times the chance of its likeliest reaction that leaves its central atom there. It has a range where a product can fall back or carry that atom off, or where the whole molecule, if it ignored its neighbours, would fill most sites but leaves within a second, as the further step that uses that state up takes a second or no time. Where r²SCAN+rVV10 has a by-product leave within that second, its calculated exit is the further step, and gives no range. By our own criterion the inhibitor stays where a lone molecule takes the layer's form within 100 s at 100 Pa, and then can't return to the gas within a second. A form that loses an H to a metal, or an acidic one to a bare metallic nitride's N or a metal's adsorbed O (whose hop to the metal is assumed), stays instead unless it's over 0.2 eV uphill in free energy, with that H adsorbed or gone as H₂ at 0.1 Pa, and always where we lack the H's energy. The layer is then taken to be complete, unless heat removes one of its molecules, or takes one over the top of a scission on a metal (other than a β hydrogen's), within a second, which may only thin it, and the precursor then has no rate. Nor has it where a form that wouldn't last crosses such a top, or loses one of two fragments other than H, sooner than it returns to the gas. Otherwise, where no form stays the surface is taken to be clean, though a few molecules may still break there, and where only another form does, whose layer wasn't calculated, the precursor has no rate. A layer is full by our own cut-off on what a further molecule gains, and a missing molecule's site is as it was before the inhibitor came. Further bonds, cross-links and reactions of a molecule's leftover ligands are left out, and only a few sorts of loss were searched. A form that has given off a by-product is assumed not to return, though on a hydroxylated oxide it might, by taking a neighbouring OH's proton.", "the_inhibitor's_fate": {"W(110)": {"note": "These leave out a possible way of decomposing, which wasn't searched.", "r²SCAN+rVV10": ["stays as fragments", "stays as fragments", "stays as fragments"], "rev-vdW-DF2": ["stays as fragments", "stays as fragments", "stays as fragments"], "optB88-vdW": ["stays as fragments", "stays as fragments", "stays as fragments"]}, "Si₃N₄": {"r²SCAN+rVV10": ["stays", "stays", "stays"], "rev-vdW-DF2": ["stays", "stays", "stays"], "optB88-vdW": ["stays", "stays", "stays"], "HSE06-D3(BJ)": ["stays", "stays", "stays"], "ωB97M-V": ["stays", "stays", "stays"]}}, "log10_of_the_precursor's_uptake_on_W(110)_over_that_on_Si₃N₄": {"without the inhibitor": {"r²SCAN+rVV10": [0.8, 2.3, 3.5], "rev-vdW-DF2": [3.5, 4.9, 5.8], "optB88-vdW": [0.3, 1.9, 3.3], "spread": [3.2, 3.0, 2.5]}}, "at_250_C": {"the inhibitor": "By r²SCAN+rVV10, on W(110) the inhibitor stays as fragments, and on Si₃N₄ it stays. On W(110) H₂O removes a better-held molecule of the layer in about 10^1 s (C₂F₃O* + H₂O → C₂HF₃O + OH*, +0.9 eV), which may only thin it, as it's crowded. What that leaves can differ from the calculated gap. On W(110) the layer is of what a lone molecule went on to become (CF₃COOH → C₂OF₃* + O* + ½ H₂) after scission of its O–H bond, which might not happen in a crowd. On W(110) one more molecule would still lower the free energy, by about 1.7 eV, so a real layer is probably denser, and may block better. On W(110) the layer may decompose far sooner than calculated, by a scission that wasn't searched. On Si₃N₄ H₂O removes a better-held molecule of the layer in very roughly 10^0 s (C₂F₃O₂* + H₂O → CF₃COOH + OH*, +0.0 eV), which may only thin it, as it's crowded. What that leaves can differ from the calculated gap. On Si₃N₄ one more molecule would still lower the free energy, by about 0.4 eV, so a real layer may be denser, and may block better.", "without the inhibitor": "By r²SCAN+rVV10, on W(110) the precursor binds by 4.0 eV and stays, and is assumed to be taken up at every collision, which is an upper limit, as any barrier on its way in is left out. On Si₃N₄ the precursor is taken up by reacting (N–H* + Hf(NMe₂)₄ → N–Hf(NMe₂)₃* + HNMe₂), at about 10^2 s⁻¹. Its calculated uptake is at least tenfold faster on W(110) by all 3 methods. It's over 1 s⁻¹ on both by r²SCAN+rVV10 and optB88-vdW."}}, "run_times": {"about": "Measured hours of all the calculations that this pair draws on, most of which other records share. A card is a GPU.", "programs": ["dft", "dft", "PET-MAD-S 1.6.0", "simple-dftd3 1.7"], "r²SCAN+rVV10": {"core_hours": 1384.7}, "rev-vdW-DF2": {"core_hours": 144.01}, "optB88-vdW": {"core_hours": 172.1}, "HSE06-D3(BJ)": {"core_hours": 47.6, "card_hours": 0.2}, "ωB97M-V": {"core_hours": 82.2, "card_hours": 0.31}, "searches, and other runs": {"core_hours": 555.67, "card_hours": 0.28}}}